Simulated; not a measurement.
{"formula": "Ti3Rh4Zn", "space_group": "P4/mmm", "property": "plasma frequency and Fermi velocity", "method": {"name": "r²SCAN", "program": "The DFT code and BoltzTraP2 26.3.1", "known_error": "In our tests on 28 metals, its plasma frequencies missed the measured ones by 13% in the median and were mostly too high, most of all in the magnets Fe and FeSn, at 1.7 and 2.6 times the measured."}, "notes": ["BoltzTraP2 interpolated the bands from 180 irreducible k-points. The sums over the Fermi surface are at 300 K, without spin–orbit coupling. The plasma frequency is Drude's, unscreened. All electrons are taken to have one mean free path λ, which isn't calculated. Correlations that make electrons heavier are left out."], "values": {"plasma_frequency_eV": 3.95, "rms_fermi_velocity_1e5_m_per_s": 3.18, "resistivity_times_mean_free_path_1e-16_ohm_m2": 10.5, "lowest_plasma_frequency_eV": 2.43, "highest_plasma_frequency_eV": 4.53, "resistivity_times_mean_free_path_along_best_axis_1e-16_ohm_m2": 8.13, "resistivity_times_mean_free_path_along_worst_axis_1e-16_ohm_m2": 25.7}, "structure": {"cell": {"a": 4.374, "c": 5.992}, "sites": [["Ti", "1a", 0, 0, 0], ["Ti", "1b", 0, 0, 0.5], ["Ti", "1c", 0.5, 0.5, 0], ["Rh", "4i", 0, 0.5, 0.2469], ["Zn", "1d", 0.5, 0.5, 0.5]], "relaxed_in": "r²SCAN", "starting_structure": "a calculated one from the Alexandria database"}, "ground_state": {"method": "r²SCAN", "program": "dft", "energy_above_hull_meV_per_atom": 33, "magnetic_order": "none"}, "notes_on_the_results": {"notes": ["The plasma frequency is 4.53 eV in the ab plane and 2.43 along c, with a root mean square of 3.95. On their own k-mesh, these sums have 0.85 states per eV and atom at the Fermi level.", "The resistivity times λ is 8.13 × 10⁻¹⁶ Ω m² in the ab plane and 25.7 along c, with a harmonic mean of 10.5."]}, "run_times": {"this_property": ["r²SCAN single point with band energies, 2 runs (8 atoms, 392 k-points): 14 s (bands at 75 k-points) and 15 s (bands at 180 k-points) on 4 vCPUs (AMD EPYC).", "r²SCAN single point with band energies (8 atoms, 392 k-points, bands at 320 k-points): 13 s on 16 vCPUs (AMD EPYC).", "BoltzTraP2, band interpolation and Boltzmann transport, 2 runs (8 atoms): 3 s (7 bands, 75 irreducible k-points) and 5 s (8 bands, 180 irreducible k-points) on 4 vCPUs (AMD EPYC).", "Together these used 5.9 vCPU-minutes."]}}